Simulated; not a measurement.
{"series": "A molecule breaks one of a surface atom's bonds (the etchant: NH₃; the proton's relay: none; the atom's end groups: F₂; the atom's bonds to the solid: 2; the earlier steps: 1 × HF; the kind of bond: one to the solid)", "what_changes": "the surface and its site", "about": "These values are gathered from the members' own records, and the series may have further members that aren't given here. A pair of members is compared in the methods that have both. The methods disagree on it if two put it in opposite orders, each by more than any stated margin, and it's otherwise too close to tell if one is within that margin. Signs are counted likewise. A percentage is null where the mean size is within the margin. Agreement between methods doesn't show that they're right.", "quantities": [{"quantity": "the adsorption energy, in eV", "methods_and_checks": ["Plane-wave PAW DFT on slabs in VASP 6.6.1, with no zero-point terms. A learned potential proposed the structures, r²SCAN+rVV10 converged them, and any other method is a single point on those. Where 17 saddles from the same search were set against experiments, mostly for small molecules on silicon and metals, r²SCAN+rVV10's energy from the gas was off by 0.38 eV on average (70% of their mean size), and too low in 16. Against seven measured activation energies of eliminations from silanes, halodisilanes and germanes in the gas, r²SCAN+rVV10 with zero-point terms was off by 0.18 eV on average (8%), and missed our mark on the changes between like reactions (0.28 eV off, or about 100% of their mean size). On those molecules ωB97M-V (7%) and CCSD(T) (5%) met our marks. The highest step of one atom's removal didn't predict the measured activation energies of eight whole etches of Si and SiO₂, and missed our mark. Three of those, all by halogens or their atoms, had a stage for which no path to a stable product was found, and the other five were off by 0.8 eV on average (about 80%). These checks, and any counts of repeated searches, are from calculations in our DFT code, another code. The quickest 26 of 28 steps that were searched afresh in both codes had the same sort of outcome, though in one a search found only a part of the path. Their r²SCAN+rVV10 barriers and other energies differed by a mean 0.018 eV (under 2%), and by at most 0.05 eV but for two reaction energies (0.13 and 0.28 eV), whose searches probably found different products. The other 2 weren't compared. RPBE has no dispersion term, so can put a state that dispersion binds, as it does a large adsorbed molecule, far too high. The methods' agreement is therefore also counted without it. A value “on a cluster” is a hybrid's on the slab, corrected to the named method on a cluster that is cut from it, and so isn't independent of that hybrid's."], "members": [{"member": "amorphous SiO₂ with 4.1 OH per nm²; site 1; (*O)₂SiF₂; bond to *O (a back bond)", "note": "Its own record lists a doubt.", "r²SCAN+rVV10": -0.82, "CCSD(T) on a cluster": -0.78, "HSE06-D3(BJ)": -0.8, "rev-vdW-DF2": -0.79, "RPBE": -0.34, "ωB97M-V on a cluster": -0.79}, {"member": "α-cristobalite SiO₂(101) with 4.9 single silanols per nm²; site 1; (*O)₂SiF₂; bond to *O (a back bond)", "r²SCAN+rVV10": -0.71, "CCSD(T) on a cluster": -0.68, "HSE06-D3(BJ)": -0.69, "rev-vdW-DF2": -0.69, "RPBE": -0.4, "ωB97M-V on a cluster": -0.68}], "agreement": {"margin": 0.03, "all methods but CCSD(T) on a cluster and RPBE and ωB97M-V on a cluster": {"on_each_member's_sign": {"agree": 2, "disagree": 0}, "on_each_pair's_order": {"agree": 1, "disagree": 0}}, "all methods": {"on_each_member's_sign": {"agree": 2, "disagree": 0}, "on_each_pair's_order": {"agree": 0, "disagree": 1}}, "HSE06-D3(BJ) against r²SCAN+rVV10": {"on_each_member's_sign": {"agree": 2, "disagree": 0}, "on_each_pair's_order": {"agree": 1, "disagree": 0}, "mean_difference": 0.02, "mean_absolute_difference_as_percent_of_the_mean_size": 2.6, "mean_absolute_difference_in_changes_between_members_as_percent_of_their_mean_size": 0.0}, "rev-vdW-DF2 against r²SCAN+rVV10": {"on_each_member's_sign": {"agree": 2, "disagree": 0}, "on_each_pair's_order": {"agree": 1, "disagree": 0}, "mean_difference": 0.025, "mean_absolute_difference_as_percent_of_the_mean_size": 3.3, "mean_absolute_difference_in_changes_between_members_as_percent_of_their_mean_size": 9.1}, "CCSD(T) on a cluster against r²SCAN+rVV10": {"on_each_member's_sign": {"agree": 2, "disagree": 0}, "on_each_pair's_order": {"agree": 1, "disagree": 0}, "mean_difference": 0.035, "mean_absolute_difference_as_percent_of_the_mean_size": 4.6, "mean_absolute_difference_in_changes_between_members_as_percent_of_their_mean_size": 9.1}, "RPBE against r²SCAN+rVV10": {"on_each_member's_sign": {"agree": 2, "disagree": 0}, "on_each_pair's_order": {"agree": 0, "disagree": 1}, "mean_difference": 0.395, "mean_absolute_difference_as_percent_of_the_mean_size": 51.6, "mean_absolute_difference_in_changes_between_members_as_percent_of_their_mean_size": 154.5}, "ωB97M-V on a cluster against r²SCAN+rVV10": {"on_each_member's_sign": {"agree": 2, "disagree": 0}, "on_each_pair's_order": {"agree": 1, "disagree": 0}, "mean_difference": 0.03, "mean_absolute_difference_as_percent_of_the_mean_size": 3.9, "mean_absolute_difference_in_changes_between_members_as_percent_of_their_mean_size": 0.0}}}, {"quantity": "the reaction energy, in eV", "methods_and_checks": ["Plane-wave PAW DFT on slabs in VASP 6.6.1, with no zero-point terms. A learned potential proposed the structures, r²SCAN+rVV10 converged them, and any other method is a single point on those. Where 17 saddles from the same search were set against experiments, mostly for small molecules on silicon and metals, r²SCAN+rVV10's energy from the gas was off by 0.38 eV on average (70% of their mean size), and too low in 16. Against seven measured activation energies of eliminations from silanes, halodisilanes and germanes in the gas, r²SCAN+rVV10 with zero-point terms was off by 0.18 eV on average (8%), and missed our mark on the changes between like reactions (0.28 eV off, or about 100% of their mean size). On those molecules ωB97M-V (7%) and CCSD(T) (5%) met our marks. The highest step of one atom's removal didn't predict the measured activation energies of eight whole etches of Si and SiO₂, and missed our mark. Three of those, all by halogens or their atoms, had a stage for which no path to a stable product was found, and the other five were off by 0.8 eV on average (about 80%). These checks, and any counts of repeated searches, are from calculations in our DFT code, another code. The quickest 26 of 28 steps that were searched afresh in both codes had the same sort of outcome, though in one a search found only a part of the path. Their r²SCAN+rVV10 barriers and other energies differed by a mean 0.018 eV (under 2%), and by at most 0.05 eV but for two reaction energies (0.13 and 0.28 eV), whose searches probably found different products. The other 2 weren't compared. RPBE has no dispersion term, so can put a state that dispersion binds, as it does a large adsorbed molecule, far too high. The methods' agreement is therefore also counted without it. A value “on a cluster” is a hybrid's on the slab, corrected to the named method on a cluster that is cut from it, and so isn't independent of that hybrid's."], "members": [{"member": "amorphous SiO₂ with 4.1 OH per nm²; site 1; (*O)₂SiF₂; bond to *O (a back bond)", "note": "Its own record lists a doubt.", "r²SCAN+rVV10": -0.03, "CCSD(T) on a cluster": 0.11, "HSE06-D3(BJ)": -0.04, "rev-vdW-DF2": -0.05, "RPBE": 0.31, "ωB97M-V on a cluster": 0.06}, {"member": "α-cristobalite SiO₂(101) with 4.9 single silanols per nm²; site 1; (*O)₂SiF₂; bond to *O (a back bond)", "note": "It's to the lowest product found, which is at another bond or site than the path. The path's own is +0.22 eV in r²SCAN+rVV10.", "r²SCAN+rVV10": 0.11, "HSE06-D3(BJ)": 0.13, "rev-vdW-DF2": 0.08, "RPBE": 0.44}], "agreement": {"margin": 0.03, "all methods but CCSD(T) on a cluster and RPBE and ωB97M-V on a cluster": {"on_each_member's_sign": {"agree": 1, "disagree": 0, "too_close_to_tell": 1}, "on_each_pair's_order": {"agree": 1, "disagree": 0}}, "all methods": {"on_each_member's_sign": {"agree": 1, "disagree": 1}, "on_each_pair's_order": {"agree": 1, "disagree": 0}}, "HSE06-D3(BJ) against r²SCAN+rVV10": {"on_each_member's_sign": {"agree": 1, "disagree": 0, "too_close_to_tell": 1}, "on_each_pair's_order": {"agree": 1, "disagree": 0}, "mean_difference": 0.005, "mean_absolute_difference_as_percent_of_the_mean_size": 21.4, "mean_absolute_difference_in_changes_between_members_as_percent_of_their_mean_size": 21.4}, "rev-vdW-DF2 against r²SCAN+rVV10": {"on_each_member's_sign": {"agree": 1, "disagree": 0, "too_close_to_tell": 1}, "on_each_pair's_order": {"agree": 1, "disagree": 0}, "mean_difference": -0.025, "mean_absolute_difference_as_percent_of_the_mean_size": 35.7, "mean_absolute_difference_in_changes_between_members_as_percent_of_their_mean_size": 7.1}, "RPBE against r²SCAN+rVV10": {"on_each_member's_sign": {"agree": 1, "disagree": 0, "too_close_to_tell": 1}, "on_each_pair's_order": {"agree": 1, "disagree": 0}, "mean_difference": 0.335, "mean_absolute_difference_as_percent_of_the_mean_size": 478.6, "mean_absolute_difference_in_changes_between_members_as_percent_of_their_mean_size": 7.1}}}]}